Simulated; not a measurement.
{"formula": "Ce3N2Te2", "space_group": "C2/m", "property": "magnetic ground state among collinear orders", "method": {"name": "r²SCAN", "program": "dft", "known_error": "On compounds of Ce, Yb and the actinides in our tests, it told rightly whether a magnet has a net moment or is an antiferromagnet in 29 of 41, and gave moments to 30 of 43 that have no magnetic order. Its competing phases and elements may have used any of our builds. Put on one zero, their energies agreed within 0.13 meV per atom in nine of ten, but about one magnetic run in fifty ended in another state."}, "notes": ["The moments are spins alone, and a site's is that within a sphere whose radius is about 0.4 of its atom's shortest bond.", "A label such as Ce1 counts that element's sites, in the structure's order.", "The values with spin–orbit coupling rest on a further run, with no atom moved and the spins started along c. All the others leave it out. A small change in Ce's spin doesn't show that the coupling matters little.", "The polarisation is averaged over about 0.1 eV.", "r²SCAN leaves the 4f electron of trivalent Ce at the Fermi level, which can make an insulator a metal. A partly filled 4f shell has several states in r²SCAN, and a calculation can end in one that is up to 0.1 eV per atom above the lowest.", "r²SCAN can give a metal moments that are too large, or that the real one lacks, and can choose the wrong order.", "The moment on Ce is the spin alone, without the orbital moment, which opposes the spin and is usually larger."], "caution": "Some of these results are doubtful; see the notes after them.", "values": {"magnetic_order": "ferromagnetic", "kind_of_order_is_decided_in_this_method": false, "net_moment_μB_per_formula_unit": 2.0, "magnetisation_T": 0.13, "site_moments_μB": {"Ce1": 0.42, "Ce2": 0.75, "N": -0.05}, "spin_polarisation_at_fermi_level_percent": 100, "whole_band_gap_of_the_insulating_spin_eV": 1.34, "with_spin_orbit": {"sizes_of_spin_moments_μB": {"Ce": {"from": 0.4, "to": 0.74}}, "net_spin_moment_μB_per_formula_unit": 1.97}, "without_it_on_the_same_k_points": {"sizes_of_spin_moments_μB": {"Ce": {"from": 0.42, "to": 0.75}}, "net_spin_moment_μB_per_formula_unit": 2.0}, "list_of_orders": [{"order": "parallel spins", "energy_meV_per_magnetic_atom": 0}, {"order": "spins opposed in none of the Ce2–Ce2 pairs at 3.64 Å, none of the Ce1–Ce2 pairs at 3.75 Å, all of the Ce2–Ce2 pairs at 4.50 Å, all of the Ce1–Ce2 pairs at 6.64 Å and none of the Ce2–Ce2 pairs at 6.70 Å", "energy_meV_per_magnetic_atom": 3.1}, {"order": "spins opposed in none of the Ce2–Ce2 pairs at 3.64 Å, all of the Ce1–Ce2 pairs at 3.75 Å, none of the Ce2–Ce2 pairs at 4.50 Å, all of the Ce1–Ce2 pairs at 6.64 Å and none of the Ce2–Ce2 pairs at 6.70 Å", "energy_meV_per_magnetic_atom": 3.8}]}, "structure": {"cell": {"a": 12.772, "b": 4.111, "c": 7.899, "beta": 123.09}, "sites": [["Ce", "2a", 0, 0, 0], ["Ce", "4i", 0.1948, 0, 0.7764], ["N", "4i", 0.1959, 0, 0.0711], ["Te", "4i", 0.4268, 0, 0.6513]], "relaxed_in": "r²SCAN", "starting_structure": "a calculated one from the Alexandria database"}, "ground_state": {"method": "r²SCAN", "program": "dft", "energy_above_hull_meV_per_atom": 20}, "notes_on_the_results": {"notes": ["By their coarse meshes of k-points, the list's energies can be several meV off.", "The crystal lies 20 meV per atom above another structure of this formula, one built by analogy with a form of Gd₃ONTe₂, in space group Pnma.", "The magnetic order is undecided, since the lowest states are too close to rank with confidence. One of them has opposed spins and no net moment, and the values are for another. The pairs that Te bridges at over 140° are Ce–Te–Ce at 6.64 Å (172°).", "This is the lowest state found from 15 collinear starts. The list's distances and energies, per Ce, are from rougher runs with fewer k-points, on the structure relaxed from parallel spins. With the two compared states relaxed and with the full k-points, the best other state lies 3.1 meV per Ce higher. The list leaves out further states, from +3.9 up.", "It is a half-metal, with its gap in the minority spin."]}}